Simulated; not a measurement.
{"formula": "Bi2MgRuO6", "space_group": "P2_1/c", "property": "dielectric response", "method": {"name": "r²SCAN finite displacements for the vibrations and the Born charges, by forces and Berry phases, and HSE06 perturbation theory for the electronic permittivity, at 0 K, in its magnetic order", "program": "dft", "known_error": "In our tests of this method on magnetic insulators in which HSE06 gave a value, most of them with a U, the electronic permittivity was typically 5% from the measured one (12 crystals, whose mean errors reached 10%), and the static one typically 7% (15, many measured at room temperature, whose mean errors reached 21%), but no tested crystal had a moment on a 4d or 5d metal."}, "notes": ["Perturbation theory here doesn't take r²SCAN with spin, so the electronic permittivity is HSE06's, on the same structure.", "The indices and the reflectance, at normal incidence, hold well below the gap and above the vibrations, and the polarisability is by Clausius and Mossotti's relation. A single permittivity is a mean over directions, and the single index and the reflectance follow from the mean electronic permittivity. The principal indices are listed lowest first, and the birefringence is their spread.", "Tensors have x along a and y in the plane of a and b, and a Born tensor is that of the atom at its site's listed position, with a row for each direction of the field. An element's sites are numbered in the structure's order.", "The listed frequencies are harmonic, at Γ and transverse, with each degenerate set given once. Stability away from Γ wasn't calculated.", "The values leave out spin–orbit coupling.", "The remaining notes are on the crystal's structure and ground state.", "The magnetic orders were compared without spin–orbit coupling, which is strong on Ru, and can change which is lowest.", "r²SCAN can choose the wrong magnetic order, or give one to a crystal that really has none."], "caution": "Some of these results are doubtful; see the notes after them.", "structure": {"cell": {"a": 5.468, "b": 5.739, "c": 9.504, "beta": 123.51}, "sites": [["Bi", "4e", 0.2276, 0.0661, 0.7281], ["Mg", "2a", 0, 0, 0], ["Ru", "2d", 0.5, 0, 0.5], ["O", "4e", 0.1582, 0.0337, 0.2541], ["O", "4e", 0.1995, 0.6807, 0.0216], ["O", "4e", 0.3568, 0.223, 0.0517]], "relaxed_in": "r²SCAN", "starting_structure": "a calculated one from the Alexandria database"}, "values": {"static_permittivity": 39.9, "electronic_permittivity": 6.37, "ionic_permittivity": 33.5, "refractive_index": 2.52, "principal_refractive_indices": [2.461, 2.471, 2.636], "birefringence": 0.175, "reflectance_below_the_gap": 0.187, "electronic_polarisability_Å3_per_formula_unit": 19.0, "static_permittivity_tensor": [[47.0, 0, -20.0], [0, 28.6, 0], [-20.0, 0, 44.1]], "electronic_permittivity_tensor": [[6.84, 0, -0.28], [0, 6.06, 0], [-0.28, 0, 6.21]], "born_charges_e": [{"site": "Bi", "mean": 4.75, "tensor": [[5.04, -0.32, -0.53], [-0.3, 4.34, 0.2], [-0.37, 0.44, 4.86]]}, {"site": "Mg", "mean": 2.65, "tensor": [[2.47, -0.03, 0.07], [0.37, 3.01, 0.39], [-0.28, 0.05, 2.46]]}, {"site": "Ru", "mean": 4.07, "tensor": [[4.76, -1.41, 0.51], [-1.79, 4.19, 0.19], [-0.61, 1.24, 3.27]]}, {"site": "O1", "mean": -2.57, "tensor": [[-2.76, -0.61, -0.36], [-0.68, -2.51, 0.29], [-0.01, 0.54, -2.43]]}, {"site": "O2", "mean": -2.63, "tensor": [[-2.99, 0.08, -0.13], [-0.15, -2.09, 0.06], [0.1, 0.09, -2.81]]}, {"site": "O3", "mean": -2.91, "tensor": [[-2.9, -0.49, 0.73], [-0.5, -3.34, 0.34], [0.73, 0.76, -2.48]]}], "infrared_active_frequencies_cm-1": [64, 80, 93, 106, 126, 134, 166, 166, 202, 254, 258, 268, 275, 292, 308, 317, 327, 328, 334, 336, 357, 364, 373, 391, 400, 461, 464, 499, 514, 519, 528, 548, 564], "permittivity_that_each_adds": [0.01, 0.03, 1.3, 14.9, 4.24, 3.4, 0.05, 0.7, 0.0, 0.68, 0.24, 0.99, 0.42, 0.76, 0.08, 1.11, 0.98, 0.1, 0.18, 0.37, 0.54, 0.3, 0.02, 0.06, 0.67, 0.31, 0.01, 0.2, 0.32, 0.26, 0.03, 0.11, 0.13], "other_optical_frequencies_cm-1": [73, 76, 103, 109, 112, 143, 221, 221, 256, 264, 304, 322, 331, 344, 367, 380, 407, 466, 505, 506, 530, 585, 623, 646], "highest_polar_longitudinal_frequency_cm-1": 652}, "ground_state": {"method": "r²SCAN", "program": "dft", "energy_above_hull_meV_per_atom": 24, "magnetic_order": "antiferromagnetic"}, "notes_on_the_results": {"notes": ["Of the 33.5 that the ions add to the mean permittivity, 14.9 comes from the vibration at 106 cm⁻¹ (kinetic energy 40% O, 34% Bi and 24% Ru), 4.24 from that at 126 cm⁻¹ (42% Ru, 29% Bi and 27% O) and 3.40 from that at 134 cm⁻¹ (35% O, 35% Ru and 22% Bi). The lowest vibration that adds 0.1 or more is at 93 cm⁻¹ (91% Bi), and adds 1.30. The polar vibrations' mean frequency, weighted by what each adds and taken over inverse squares, is 128 cm⁻¹.", "The lowest optical vibration's kinetic energy is 96% Bi, and the highest one's 100% O.", "Where the gap without exact exchange is narrow or closed, as it is here, HSE06's electronic permittivity can be far off.", "The structure's symmetry forbids piezoelectricity.", "For comparison, the crystal was relaxed again and calculated wholly in PBEsol, with a U of 3.5 eV on Ru. Its volume there is 1.4% smaller. Its gap on the k-mesh is then 1.25 eV. That gives a mean electronic permittivity of 8.08 and a static one of 39.7, with the lowest vibration at 65 cm⁻¹. That relaxation, and any run in PBEsol with phonons or Berry phases, count in this record's times, but not in its values.", "The remaining notes are on the crystal's structure and ground state.", "The ground state's band edges weren't searched for again with spin–orbit coupling, so its gap with that may be too wide.", "Without a U, the gap in r²SCAN of a compound with moments on an open d shell can be several times too narrow."]}, "run_times": {"this_property": ["r²SCAN finite-difference Γ-point phonons with their ground state (40 atoms, 48 k-points, spin-polarised): 32 min on 16 vCPUs (Intel Xeon).", "r²SCAN single point with Berry-phase polarisation, 31 runs (40 atoms, 112 k-points, spin-polarised): 30 s to 6.2 min each on 16 vCPUs, summing to 1.8 h.", "HSE06 single point (40 atoms, 16 k-points, spin-polarised): 2.9 min on 16 vCPUs (Intel Xeon).", "HSE06 DFPT permittivity and Born charges with their ground state (40 atoms, 16 k-points, further k-points of its own for the field's response, spin-polarised): 18 min on 32 vCPUs (AMD EPYC).", "PBEsol+U single point, 3 runs (40 atoms, spin-polarised): from 37 s to 56 s (both of those: 24 k-points) on 16 vCPUs (Intel Xeon), summing to 2.2 min.", "PBEsol+U search for the lowest filling of the orbitals (40 atoms, 9 k-points, spin-polarised, light settings): 3.9 min on 4 vCPUs (Intel Xeon).", "PBEsol+U relaxation (40 atoms, 24 k-points, spin-polarised, 9 steps): 27 s on 16 vCPUs (Intel Xeon).", "PBEsol+U single point with band energies, 3 runs (40 atoms, 80 k-points, spin-polarised): from 39 s (bands at 10 k-points) to 2.0 min (bands at 62 k-points) on 16 vCPUs (Intel Xeon), summing to 3.7 min.", "PBEsol+U DFPT Γ-point phonons, permittivity and Born charges with their ground state (40 atoms, 54 k-points, further k-points of its own for the field's response, spin-polarised): 35 min on 16 vCPUs (Intel Xeon).", "Together these used 59 vCPU-hours."]}}